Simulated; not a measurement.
{"subject": "Diffusion of one Ta adatom at an A step (with a square microfacet) of Os(0001)", "series": ["Adatoms at an A step (with a square microfacet) of Os(0001), in which the adatom changes", "Ta adatoms at an A step (with a square microfacet) of metals' close-packed faces, in which the substrate's metal changes"], "substrate": "The cell has Os₁₀₈ and one adatom, in 8.19 × 19.40 Å at 90°, and is 24.6 Å high. It was cut from the hcp crystal (a = 2.731 Å in r²SCAN+rVV10, and r²SCAN+rVV10's c/a of 1.578), with close-packed rows along x, and its lowest 54 atoms are held. The slab is the vicinal (1 0 -1 8) face, whose straight steps have no kinks and lie only four or five rows apart. The clean slab was relaxed in each semilocal method, also from one random shake, which found nothing lower by over 0.02 eV. No other reconstruction was tried, whatever the real face does.", "method": {"r²SCAN+rVV10": "Plane-wave PAW in the DFT code, with a cutoff of 570 eV (the middle of a smooth one), 4 × 2 k-points shifted off Γ, Gaussian smearing of 0.15 eV extrapolated to zero, and a dipole correction. Sites and saddles were run without spin, unless a test of each found a lower magnetic state. Each site and saddle is converged to 0.03 eV/Å on DFT's own forces, and each saddle's DFT curvature along its path is negative or nearly zero, unless a doubt says otherwise. Forces had an SCF tolerance of 1e-6 eV an atom, which is looser than the default. Each energy had the default, and the program's search for lower electronic states.", "PBEsol": "Converged in the same way at its own lattice constant (-0.1%), with a cutoff of 420 eV. Its points began at r²SCAN+rVV10's, and it had no search of its own for other sites or paths.", "RPBE": "Converged in the same way at its own lattice constant (+1.2%), with a cutoff of 420 eV. Its points began at r²SCAN+rVV10's, and it had no search of its own for other sites or paths.", "search": "The learned potential PET-MAD-S v1.6.0, corrected to this case's 33 r²SCAN+rVV10 points, proposed the structures. From 18 unlike places it found 8 sites and traced 5 paths between sites, and 2 exchanges with one surface atom, of which DFT followed the lowest if it came within about 0.6 eV of the hops. Every energy here is DFT's, but which sites a saddle joins, and the stability of each point in other directions, rest on that corrected potential.", "left_out": "The energies have no zero-point or thermal part, and no spin–orbit coupling. The cell is neutral, and the surface has no defects but those named."}, "known_errors": ["Against 5 measured barriers along steps, r²SCAN+rVV10's median error is 35% (0.27 eV), and against 10 measured Ehrlich–Schwoebel barriers it is 0.15 eV (120% of their mean size), with 0.68 eV the worst. PBEsol's are 39% and 136%, and RPBE's 30% and 98%. Always guessing the median measured value would err by 18% and 0.05 eV (44%), so both miss our marks. It was noticed afterwards that one measured descent probably counts from a trap at the step's brink. Counted so, r²SCAN+rVV10's median error falls to 0.10 eV (85%), which still misses. Real steps have kinks, at which descent can be easier. On flat faces, mostly of metals, r²SCAN+rVV10's barriers have a median error of 26% against 87 measurements, which misses our mark of 20%.", "Against 26 measured adsorption energies of metal atoms, nearly all on metals, r²SCAN+rVV10's median error is 26% (0.53 eV; always guessing the measured median gives 15%), and it binds too strongly in 21. That misses our mark of 10%.", "A harder search from other starts, begun on another potential, was made for 7 random cases of this sort (1 slower one had not ended, and may do worse). It changed none of 27 barriers by over 0.03 eV, and 1 more had a value in only one of the searches. Rearranged structures are only met by chance, and it met one over 0.1 eV below the usual search's lowest in none of those cases.", "In 4 random cases at steps, one more layer with a finer k-mesh and more vacuum changed barriers by a mean of 0.02 eV (4% of their mean size) and at most 0.05 eV, and adsorption energies by a mean of 0.01 eV (1% or less of their mean size) and at most 0.01 eV. It changed one case's Ehrlich–Schwoebel barriers by more, from +0.09 to -0.06 eV by a hop, and from -0.07 to -0.16 by exchange. Wider terraces weren't tried. "], "meanings": "An adsorption energy is from the clean slab and the free atom, and is negative where the atom binds. The terrace's hop runs along the step, between the first and second rows behind the edge's own. A barrier for descending counts from the lowest site at the brink, or from the terrace's if the brink has none. An Ehrlich–Schwoebel barrier is the descent's saddle less that of the terrace's hop. In an exchange the adatom takes the place of an atom of the edge, and pushes it out to the step's foot. Exchange on the terrace and along the foot isn't covered, though on some (100) faces it is the terrace's easier move.", "energies_eV": {"barrier for hopping on the terrace": {"r²SCAN+rVV10": 0.605, "PBEsol": 0.594, "RPBE": 0.573}, "barrier for hopping along the step's foot": {"r²SCAN+rVV10": 1.211, "PBEsol": 1.222, "RPBE": 1.143}, "barrier for descending by a hop": {"r²SCAN+rVV10": 1.272, "PBEsol": 1.27, "RPBE": 1.147}, "barrier for descending by exchange": {"r²SCAN+rVV10": 0.89, "PBEsol": 0.934, "RPBE": 0.853}, "adsorption energy at the step's foot": {"r²SCAN+rVV10": -9.577, "PBEsol": -10.054, "RPBE": -8.514}}, "agreement_between_methods": ["The barrier for hopping along the step's foot spans 0.079 eV among these 3 methods, or 7% of their mean size.", "The adsorption energy at the step's foot spans 1.540 eV among these 3 methods, or 16% of their mean size.", "Of descent by a hop and descent by exchange, descent by exchange is lower in r²SCAN+rVV10, PBEsol and RPBE.", "They agree on the sign of each energy that more than one of them gives."], "rates_per_second": {"about": "At 25, 100, 250 and 400 °C, for crossing one copy of that saddle from the site that its barrier counts from, by transition-state theory with no tunnelling or recrossing. Every method takes r²SCAN+rVV10's prefactors, which treat the adatom alone, on a held slab, as a quantum harmonic oscillator. The prefactors haven't been checked against measurements, and an error of 0.1 eV in a barrier changes a rate 49-fold at 25 °C and 5.6-fold at 400 °C.", "hopping on the terrace": {"prefactor": "2.3e12, 2.3e12, 2.3e12, 2.3e12 (from vibrations of 2.8, 2.9 and 6.0 THz at the site, and 3.6 and 5.9 THz across the saddle)", "r²SCAN+rVV10": "1.4e2, 1.6e4, 3.4e6, 6.8e7", "PBEsol": "2.1e2, 2.2e4, 4.4e6, 8.2e7", "RPBE": "4.8e2, 4.2e4, 7.0e6, 1.2e8", "fastest_over_slowest": "3.5, 2.7, 2, 1.7"}, "hopping along the step's foot": {"prefactor": "3.3e12, 3.2e12, 3.2e12, 3.2e12 (from vibrations of 2.7, 2.8 and 5.2 THz at the site, and 2.2 and 5.6 THz across the saddle)", "r²SCAN+rVV10": "1.1e-8, 1.4e-4, 7.0e0, 2.8e3", "PBEsol": "7.2e-9, 1.0e-4, 5.5e0, 2.3e3", "RPBE": "1.6e-7, 1.2e-3, 3.2e1, 9.0e3", "fastest_over_slowest": "22, 12, 5.8, 3.9"}, "descending by a hop": {"prefactor": "2.6e12, 2.6e12, 2.6e12, 2.5e12 (from vibrations of 2.8, 2.8 and 5.9 THz at the site, and 3.1 and 5.8 THz across the saddle)", "r²SCAN+rVV10": "8.1e-10, 1.7e-5, 1.4e0, 7.6e2", "PBEsol": "8.7e-10, 1.8e-5, 1.5e0, 7.9e2", "RPBE": "1.0e-7, 8.3e-4, 2.3e1, 6.6e3", "fastest_over_slowest": "1.3e2, 49, 16, 8.6"}, "descending by exchange": {"prefactor": "2.3e12, 2.3e12, 2.3e12, 2.3e12 (assumed to be that for hopping on the terrace, so these rates may be tenfold off or more)", "r²SCAN+rVV10": "2.1e-3, 2.2e0, 6.1e3, 5.0e5", "PBEsol": "3.8e-4, 5.6e-1, 2.3e3, 2.3e5", "RPBE": "8.8e-3, 7.0e0, 1.4e4, 9.5e5", "fastest_over_slowest": "23, 12, 6, 4"}}, "sites_and_saddles_in_r²SCAN+rVV10": {"terrace site": {"nearest_neighbours_A": "3 Os at 2.45", "distance_beyond_the_edge's_row_A": -3.01, "height_over_the_edge's_row_A": 1.9, "most_displaced_atom_of_the_slab": "Os, by 0.12 Å", "adatom's_Bader_charge_e": 0.94, "adatom's_Hirshfeld_moment_muB": 0.02, "cell's_moment_muB": 1.31, "change_in_the_work_function_eV": -0.61, "atoms_around_the_adatom_A": "Ta 0.00 0.00 0.00; Os 0.00 -1.23 -2.12; Os 1.44 1.22 -1.56; Os -1.44 1.22 -1.56; Os 0.00 3.41 -1.18; Os 2.75 -1.15 -2.17; Os -2.76 -1.15 -2.17; Os 0.00 0.87 -3.88"}, "saddle on the terrace": {"energy_over_the_terrace_site_eV": 0.605, "nearest_neighbours_A": "2 Os at 2.38, 1 Os at 2.78", "distance_beyond_the_edge's_row_A": -3.49, "height_over_the_edge's_row_A": 1.89, "most_displaced_atom_of_the_slab": "Os, by 0.15 Å", "adatom's_Bader_charge_e": 0.93, "adatom's_Hirshfeld_moment_muB": 0.0, "cell's_moment_muB": 1.21, "change_in_the_work_function_eV": -0.59, "adatom's_rough_share_of_the_motion_along_the_path": 0.93, "atoms_around_the_adatom_A": "Ta 0.00 0.00 0.00; Os 0.92 -0.79 -2.04; Os -0.59 1.77 -1.49; Os -1.84 -0.69 -1.96; Os 2.22 1.66 -1.48; Os -0.50 -2.97 -2.59; Os -3.28 1.67 -1.54; Os 0.85 1.34 -3.76; Os 0.85 3.91 -1.08"}, "site at the brink": {"energy_over_the_terrace_site_eV": 0.173, "nearest_neighbours_A": "2 Os at 2.44, 1 Os at 2.46", "distance_beyond_the_edge's_row_A": -0.59, "height_over_the_edge's_row_A": 1.87, "most_displaced_atom_of_the_slab": "Os, by 0.15 Å", "adatom's_Bader_charge_e": 0.89, "adatom's_Hirshfeld_moment_muB": 0.0, "change_in_the_work_function_eV": -0.55, "atoms_around_the_adatom_A": "Ta 0.00 0.00 0.00; Os 1.46 1.10 -1.62; Os -1.46 1.10 -1.62; Os 0.00 -1.25 -2.12; Os -2.74 -1.17 -2.16; Os 2.74 -1.17 -2.16; Os 0.00 0.82 -3.82"}, "saddle of the descent by a hop": {"energy_over_the_terrace_site_eV": 1.446, "nearest_neighbours_A": "2 Os at 2.35", "distance_beyond_the_edge's_row_A": 0.91, "height_over_the_edge's_row_A": 1.73, "most_displaced_atom_of_the_slab": "Os, by 0.06 Å", "adatom's_Bader_charge_e": 0.78, "adatom's_Hirshfeld_moment_muB": 0.0, "change_in_the_work_function_eV": -0.62, "adatom's_rough_share_of_the_motion_along_the_path": 0.96, "atoms_around_the_adatom_A": "Ta 0.00 0.00 0.00; Os -1.39 -0.49 -1.83; Os 1.39 -0.49 -1.83; Os 0.00 -2.67 -2.34; Os 0.00 -0.67 -4.05; Os -1.37 1.68 -3.49; Os 1.37 1.68 -3.49"}, "saddle of the descent by exchange": {"energy_over_the_terrace_site_eV": 1.064, "nearest_neighbours_A": "1 Os at 2.37, 1 Os at 2.47, 1 Os at 2.69, 1 Os at 2.80", "distance_beyond_the_edge's_row_A": -0.56, "height_over_the_edge's_row_A": 1.31, "most_displaced_atom_of_the_slab": "Os, by 1.42 Å, with its neighbours 1 Ta at 2.37, 2 Os at 2.44 Å", "adatom's_Bader_charge_e": 1.04, "adatom's_Hirshfeld_moment_muB": 0.0, "adatom's_rough_share_of_the_motion_along_the_path": 0.39, "atoms_around_the_adatom_A": "Ta 0.00 0.00 0.00; Os -0.99 2.00 -0.80; Os 1.12 -1.45 -1.65; Os -1.65 -1.41 -1.59; Os 2.43 0.87 -1.10; Os -3.10 0.80 -1.08; Os 1.09 0.66 -3.30; Os -1.59 0.69 -3.20; Os -0.26 -1.64 -3.83; Os -0.23 3.05 -2.86"}, "site at the step's foot": {"nearest_neighbours_A": "2 Os at 2.52, 2 Os at 2.69, 1 Os at 2.72", "distance_beyond_the_edge's_row_A": 2.34, "height_over_the_edge's_row_A": -0.01, "most_displaced_atom_of_the_slab": "Os, by 0.10 Å", "adatom's_Bader_charge_e": 1.15, "adatom's_Hirshfeld_moment_muB": 0.0, "change_in_the_work_function_eV": -0.24, "atoms_around_the_adatom_A": "Ta 0.00 0.00 0.00; Os -1.41 -0.14 -2.08; Os 1.41 -0.14 -2.08; Os 1.36 -2.27 -0.48; Os -1.36 -2.27 -0.48; Os 0.00 2.20 -1.60; Os 0.00 -2.47 -2.65; Os 2.74 2.15 -1.67; Os -2.74 2.15 -1.67; Os 0.00 1.09 -4.05"}, "saddle along the step's foot": {"energy_over_the_terrace_site_eV": -0.443, "nearest_neighbours_A": "1 Os at 2.38, 1 Os at 2.61, 1 Os at 2.63, 1 Os at 2.83", "distance_beyond_the_edge's_row_A": 2.92, "height_over_the_edge's_row_A": -0.1, "most_displaced_atom_of_the_slab": "Os, by 0.11 Å", "adatom's_Bader_charge_e": 1.12, "adatom's_Hirshfeld_moment_muB": 0.0, "change_in_the_work_function_eV": -0.29, "adatom's_rough_share_of_the_motion_along_the_path": 0.92, "atoms_around_the_adatom_A": "Ta 0.00 0.00 0.00; Os 0.03 -0.76 -2.25; Os -1.37 1.54 -1.61; Os 1.41 1.54 -1.61; Os 0.02 -2.78 -0.53; Os -2.72 -0.71 -2.15; Os 2.77 -0.71 -2.15; Os -2.71 -2.86 -0.53; Os 2.76 -2.86 -0.53; Os 0.02 3.90 -1.18"}}, "clean_surface": {"work_function_eV": {"r²SCAN+rVV10": 5.12, "PBEsol": 5.11, "RPBE": 4.85}}, "free_atom": {"moment_muB": {"r²SCAN+rVV10": 3.0, "PBEsol": 3.0, "RPBE": 3.0}}, "run_times": ["r²SCAN+rVV10 relaxation of a bulk metal in the DFT code (2 atoms): 18 s on 8 vCPUs (AMD EPYC).", "r²SCAN+rVV10 relaxation of a clean slab (108 atoms): 120 s on one H100.", "search for sites and paths on the learned potential PET-MAD-S v1.6.0 (109 atoms): 375 s on 8 vCPUs (AMD EPYC).", "r²SCAN+rVV10 single points that steer the search in the DFT code, 5 runs (109 atoms): 34 to 123 s each on one H100.", "search for sites and paths on the learned potential PET-MAD-S v1.6.0, corrected to the DFT points so far, 2 runs (109 atoms): 384 to 409 s each on 8 vCPUs (Intel Xeon).", "r²SCAN+rVV10 points that settle a minimum, and its search for lower states, in the DFT code, 3 runs (109 atoms): 109 to 180 s each on one H100.", "r²SCAN+rVV10 points that settle a saddle, and its search for lower states, in the DFT code, 4 runs (109 atoms): 128 to 266 s each on one H100.", "r²SCAN+rVV10 single point of a clean slab, with the search for lower states, in the DFT code (108 atoms): 113 s on one H100.", "r²SCAN+rVV10 states of a free atom in the DFT code (1 atoms): 64 s on 8 vCPUs (AMD EPYC).", "r²SCAN+rVV10 single points for the adatom's vibrations in the DFT code, 6 runs (109 atoms): 39 to 96 s each on one H100.", "PBEsol relaxation of a bulk metal in the DFT code (2 atoms): 9 s on 8 vCPUs (AMD EPYC).", "PBEsol relaxation of a clean slab, 2 runs (108 atoms): 11 to 28 s each on one H100.", "PBEsol single point of a clean slab, with the search for lower states, in the DFT code (108 atoms): 26 s on one H100.", "PBEsol states of a free atom in the DFT code (1 atoms): 16 s on 8 vCPUs (AMD EPYC).", "PBEsol points that settle a minimum, and its search for lower states, in the DFT code, 3 runs (109 atoms): 41 to 44 s each on one H100.", "PBEsol points that settle a saddle, and its search for lower states, in the DFT code, 4 runs (109 atoms): 41 to 113 s each on one H100.", "RPBE relaxation of a bulk metal in the DFT code (2 atoms): 9 s on 8 vCPUs (AMD EPYC).", "RPBE relaxation of a clean slab, 2 runs (108 atoms): 13 to 44 s each on one H100.", "RPBE single point of a clean slab, with the search for lower states, in the DFT code (108 atoms): 28 s on one H100.", "RPBE states of a free atom in the DFT code (1 atoms): 17 s on 8 vCPUs (AMD EPYC).", "RPBE points that settle a minimum, and its search for lower states, in the DFT code, 3 runs (109 atoms): 37 to 40 s each on one H100.", "RPBE points that settle a saddle, and its search for lower states, in the DFT code, 4 runs (109 atoms): 41 to 60 s each on one H100."]}